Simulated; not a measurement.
{"material": "amorphous SiO₂/largely crystalline HfO₂ with an oxide layer of 50% Po and 50% Y, at 3.6×10¹⁴ cations/cm²", "family": "thinner and thicker dipole layers between amorphous silica and largely crystalline hafnia", "design": {"dopant": "Y", "codopant": "Po", "share": 50, "cations": 4}, "added_cations_1e14_per_cm2": {"Po": 1.81, "Y": 1.81}, "method": "Learned potentials made this structure. NEP89 quenched the two films, and PET-MAD relaxed them, and then, with every mass set to 25 u, melted the middle of the stack at 5000 K, held it at 3200 K for 4.5 ps, cooled it to 1400 K in 9 ps and then to 100 K, and relaxed it. r²SCAN at 500 eV (PAW, Γ point, dipole correction) then relaxed it for up to 12 steps, towards 0.12 eV/Å. Atoms tagged 0 stayed where the potentials put them, and those tagged 2 moved as one body. The undoped stacks' and crystalline oxides' values were calculated beforehand in the DFT code, with the same PAW files. A threshold shift is the vacuum step of a blank, which is the same stack with a layer of HfO₂, less this stack's. The blank's layer has as many cations as this one. What HSE06 adds to the blank is taken from a blank with eight. No cell was tested for whether bonds still join the silica to the hafnia.", "check_against_measurements": "At this dose the method failed its check. With La, Al and Y, mean shifts from the blank were 0.165 V off, where predicting no shift gives 0.166, though the three came out in the measured order. From the stack with no layer, which wasn't the check's zero, they were 0.05 V off. The measured values were interpolated or scaled from other doses, and the other elements and quantities are unchecked at this one. No measured shift was compared for Po. Measured with Y alone, in other stacks: −0.14 V for 0.1 nm of its oxide, and −0.22 V for 0.7 nm (Zheng et al., IEEE Transactions on Electron Devices, 2022).", "limits": "There is no silicon channel, gate metal or fixed charge, and the layer was put at the interface by hand. The potentials have no explicit long-range electrostatics. PET-MAD's energies favour large dipoles more than r²SCAN's do, so it probably exaggerates differences between layers. The slab's free faces can set its gap. The melt's height is fixed by an assumed volume for each oxide, which the added thickness mostly repeats.", "note": "This is one small glass. Its step scatters from glass to glass by 0.6 to 1.2 V, depending on the layer, so only the mean of many is a prediction. A state's shares are as the DFT code divides it among the atoms, and another division would give other shares.", "zero_of_the_shifts": "The blank only adds HfO₂ to HfO₂, which should shift nothing, yet its vacuum step lies 0.21 ± 0.05 V from that of the stack with no layer, for an unknown cause. So the zero of these shifts is unsure by about that much, and those from the blank were mostly more negative than the measured ones.", "threshold_shift_of_all_cells_V": {"mean": -0.517, "standard_error": 0.073, "cells": 127, "mean_from_the_stack_with_no_layer": -0.297}, "r2SCAN": {"vacuum_step_hafnia_less_silica_eV": -1.693, "slab_gap_eV": 3.925, "highest_filled_state_shares": {"Si": 0.02, "O": 0.93, "Hf": 0.01, "Po": 0.02, "Y": 0.02}, "lowest_empty_state_shares": {"Si": 0.01, "O": 0.43, "Hf": 0.08, "Po": 0.47, "Y": 0.0}, "threshold_shift_V": 0.541, "largest_force_left_eV_per_angstrom": 0.04, "dopants": {"Po": {"effective_coordination_number": 4.37, "oxygen_bond_angstrom": 2.146, "share_of_its_oxygens_on_Si": 0.4, "share_of_its_oxygens_on_Hf": 0.7}, "Y": {"effective_coordination_number": 5.46, "oxygen_bond_angstrom": 2.298, "share_of_its_oxygens_on_Si": 0.7, "share_of_its_oxygens_on_Hf": 0.3}}, "Si_O_Si_bridges": 43, "oxygens_on_one_Si": 10, "O_O_bonds": 0}, "structure_from_the_learned_potentials": {"cell_angstrom": [10.5, 10.5, 28.0], "elements": "Si O O O O Si O Si O O O O O O O O Si O O O O Si Si O Si Si Si Si O O O O O O O O O Si O O O Si Si O O O Si O Si Si Si Si O O Si O O O O O O O Si Si O O Si Si O Si O O Hf O O O Hf O O Hf O Hf Hf Hf O O O Hf Hf Hf O O O O O O O O O O O Hf O Hf Hf O O O Hf Hf O Hf O Hf O O O O O Hf Hf O O O O O Hf O O O O Hf Hf O Hf O O O O O O O Hf Hf O O O Po O O Po O Y Y O", "tags": "11111001100110100000000001110111011111111100100110011011011010110000000121211111112121121212121212212222112111111121222221222111221221112222122211111111111", "positions_angstrom": [[2.75, 0.133, 11.264], [4.882, 6.38, 11.666], [5.85, 0.788, 16.912], [2.362, 9.683, 12.476], [4.12, 10.452, 10.44], [8.188, 0.898, 6.816], [1.486, 5.811, 5.167], [4.221, 2.767, 11.992], [9.807, 4.745, 12.893], [5.612, 6.841, 7.164], [10.018, 4.666, 8.426], [7.814, 0.728, 12.754], [7.769, 3.224, 13.342], [2.063, 1.444, 7.787], [7.233, 7.619, 11.458], [3.98, 1.221, 5.838], [5.26, 0.381, 6.409], [0.76, 6.857, 7.482], [5.217, 0.581, 8.01], [10.128, 4.132, 5.92], [8.543, 2.496, 7.143], [6.962, 6.324, 7.962], [1.515, 7.2, 6.076], [6.756, 0.891, 6.004], [4.861, 9.972, 9.118], [10.073, 6.332, 13.161], [10.245, 2.332, 10.721], [9.378, 0.298, 12.932], [9.312, 0.175, 5.842], [3.644, 3.678, 10.757], [6.988, 9.773, 15.356], [2.172, 5.26, 12.228], [3.102, 7.544, 6.29], [9.794, 6.947, 11.646], [5.717, 2.112, 11.879], [3.075, 1.559, 12.127], [6.282, 9.442, 9.685], [8.463, 4.143, 12.204], [1.648, 0.123, 10.065], [10.298, 1.656, 9.24], [6.447, 5.848, 9.454], [6.823, 1.948, 13.08], [1.259, 4.335, 5.88], [4.125, 8.691, 8.425], [1.748, 5.51, 9.706], [7.865, 5.227, 7.097], [2.407, 1.551, 6.157], [9.237, 9.167, 12.731], [5.744, 0.304, 15.287], [0.943, 5.465, 8.304], [9.067, 4.085, 7.175], [7.746, 9.163, 9.087], [10.215, 0.31, 14.297], [0.387, 9.993, 7.706], [8.755, 8.178, 11.517], [10.246, 1.163, 11.85], [1.448, 0.438, 5.461], [8.914, 9.118, 10.208], [1.066, 3.254, 10.892], [7.754, 7.709, 8.395], [7.273, 5.108, 11.768], [8.077, 10.421, 8.161], [6.38, 6.265, 11.067], [2.179, 4.418, 10.84], [0.643, 8.482, 5.524], [5.111, 9.277, 6.085], [0.287, 9.986, 6.083], [4.492, 8.036, 6.968], [2.027, 2.975, 5.423], [0.948, 0.635, 8.707], [1.867, 4.512, 7.384], [8.917, 3.23, 10.93], [8.37, 9.681, 21.294], [9.079, 6.881, 14.288], [4.49, 9.674, 22.781], [8.558, 0.793, 17.253], [10.038, 0.884, 18.658], [4.312, 10.391, 14.782], [5.904, 9.684, 18.878], [2.029, 6.194, 17.573], [5.941, 6.067, 18.925], [4.74, 7.921, 18.705], [0.536, 0.92, 22.391], [2.098, 9.623, 17.367], [7.255, 0.932, 21.011], [8.591, 6.246, 19.099], [0.726, 7.712, 17.038], [5.787, 0.927, 22.405], [7.309, 6.217, 17.45], [3.128, 6.165, 21.3], [3.419, 9.64, 19.189], [1.681, 9.667, 22.819], [3.388, 2.709, 19.108], [4.49, 6.169, 22.782], [3.385, 6.134, 19.174], [1.682, 6.164, 22.819], [4.328, 3.612, 13.354], [6.935, 6.181, 22.833], [1.685, 2.666, 22.818], [8.59, 4.558, 17.182], [4.54, 4.425, 20.817], [0.538, 7.918, 22.396], [4.536, 0.922, 20.819], [0.537, 4.417, 22.395], [2.054, 2.635, 17.432], [3.292, 7.883, 17.308], [4.493, 2.677, 22.774], [3.394, 4.539, 17.185], [4.192, 4.136, 15.241], [9.957, 7.915, 18.685], [2.779, 2.725, 15.448], [4.677, 0.848, 18.698], [3.468, 5.898, 14.748], [10.043, 4.44, 18.681], [9.783, 0.932, 20.808], [0.591, 2.682, 18.959], [9.787, 7.926, 20.812], [4.54, 7.917, 20.822], [9.74, 9.681, 22.766], [5.786, 4.427, 22.407], [8.373, 6.181, 21.3], [0.989, 6.995, 13.723], [7.258, 7.929, 21.014], [6.936, 2.678, 22.827], [6.932, 9.678, 22.824], [8.636, 9.592, 19.138], [4.741, 4.441, 18.684], [0.921, 4.46, 17.163], [2.009, 0.917, 21.003], [9.741, 6.175, 22.773], [8.59, 2.708, 19.027], [8.371, 2.682, 21.296], [3.126, 9.668, 21.302], [0.648, 9.622, 18.816], [7.305, 9.564, 17.379], [0.661, 6.181, 19.054], [9.784, 4.429, 20.811], [2.013, 7.916, 21.01], [7.258, 4.434, 21.016], [2.009, 4.417, 21.005], [0.84, 1.013, 17.091], [9.743, 2.677, 22.768], [5.789, 7.924, 22.409], [3.126, 2.669, 21.297], [6.103, 7.831, 17.164], [1.721, 9.442, 15.445], [3.268, 0.837, 17.312], [7.434, 2.69, 17.236], [8.637, 7.953, 17.059], [5.892, 4.601, 16.684], [3.092, 6.891, 12.986], [6.134, 1.736, 14.546], [2.31, 0.604, 14.283], [10.189, 8.588, 15.035], [5.905, 2.689, 18.704]]}, "structure_after_r2SCAN": {"cell_angstrom": [10.5, 10.5, 28.0], "elements": "Si O O O O Si O Si O O O O O O O O Si O O O O Si Si O Si Si Si Si O O O O O O O O O Si O O O Si Si O O O Si O Si Si Si Si O O Si O O O O O O O Si Si O O Si Si O Si O O Hf O O O Hf O O Hf O Hf Hf Hf O O O Hf Hf Hf O O O O O O O O O O O Hf O Hf Hf O O O Hf Hf O Hf O Hf O O O O O Hf Hf O O O O O Hf O O O O Hf Hf O Hf O O O O O O O Hf Hf O O O Po O O Po O Y Y O", "tags": "11111001100110100000000001110111011111111100100110011011011010110000000121211111112121121212121212212222112111111121222221222111221221112222122211111111111", "positions_angstrom": [[2.703, 0.02, 11.237], [4.815, 6.36, 11.675], [5.512, 0.469, 16.774], [2.282, 9.503, 12.38], [4.091, 10.43, 10.43], [8.188, 0.898, 6.816], [1.486, 5.811, 5.167], [4.111, 2.619, 11.978], [9.705, 4.625, 12.824], [5.612, 6.841, 7.164], [10.018, 4.666, 8.426], [7.758, 0.624, 12.648], [7.639, 3.107, 13.309], [2.063, 1.444, 7.787], [7.193, 7.553, 11.432], [3.98, 1.221, 5.838], [5.26, 0.381, 6.409], [0.76, 6.857, 7.482], [5.217, 0.581, 8.01], [10.128, 4.132, 5.92], [8.543, 2.496, 7.143], [6.962, 6.324, 7.962], [1.515, 7.2, 6.076], [6.756, 0.891, 6.004], [4.861, 9.972, 9.118], [9.969, 6.211, 13.061], [10.178, 2.284, 10.696], [9.318, 0.216, 12.852], [9.312, 0.175, 5.842], [3.57, 3.544, 10.739], [6.738, 9.454, 15.241], [2.143, 5.15, 12.218], [3.102, 7.544, 6.29], [9.747, 6.851, 11.547], [5.612, 1.979, 11.858], [2.958, 1.429, 12.127], [6.279, 9.445, 9.693], [8.338, 4.033, 12.17], [1.615, 0.064, 10.041], [10.273, 1.634, 9.212], [6.419, 5.834, 9.439], [6.736, 1.802, 13.03], [1.259, 4.335, 5.88], [4.125, 8.691, 8.425], [1.75, 5.474, 9.707], [7.865, 5.227, 7.097], [2.407, 1.551, 6.157], [9.197, 9.073, 12.687], [5.546, 0.038, 15.128], [0.943, 5.465, 8.304], [9.067, 4.085, 7.175], [7.736, 9.164, 9.077], [10.102, 0.233, 14.244], [0.387, 9.993, 7.706], [8.713, 8.091, 11.462], [10.206, 1.092, 11.806], [1.448, 0.438, 5.461], [8.896, 9.088, 10.202], [0.98, 3.22, 10.877], [7.754, 7.709, 8.395], [7.173, 5.028, 11.751], [8.077, 10.421, 8.161], [6.302, 6.217, 11.056], [2.133, 4.342, 10.816], [0.643, 8.482, 5.524], [5.111, 9.277, 6.085], [0.287, 9.986, 6.083], [4.492, 8.036, 6.968], [2.027, 2.975, 5.423], [0.948, 0.635, 8.707], [1.867, 4.512, 7.384], [8.807, 3.118, 10.9], [7.914, 9.355, 21.177], [8.916, 6.763, 14.128], [4.033, 9.348, 22.663], [8.168, 0.49, 17.138], [9.618, 0.586, 18.561], [4.141, 10.198, 14.53], [5.474, 9.377, 18.757], [1.601, 5.898, 17.475], [5.508, 5.744, 18.81], [4.325, 7.6, 18.595], [0.079, 0.594, 22.274], [1.699, 9.322, 17.304], [6.799, 0.606, 20.894], [8.15, 5.921, 18.998], [0.34, 7.481, 16.943], [5.331, 0.601, 22.287], [6.903, 5.898, 17.349], [2.671, 5.839, 21.183], [2.989, 9.34, 19.063], [1.224, 9.341, 22.701], [2.953, 2.385, 18.978], [4.033, 5.843, 22.665], [2.943, 5.816, 19.075], [1.226, 5.839, 22.702], [4.202, 3.44, 13.356], [6.478, 5.855, 22.715], [1.228, 2.34, 22.701], [8.161, 4.233, 17.071], [4.083, 4.099, 20.7], [0.081, 7.592, 22.278], [4.079, 0.596, 20.702], [0.08, 4.092, 22.277], [1.643, 2.332, 17.303], [2.887, 7.559, 17.22], [4.036, 2.351, 22.656], [2.973, 4.268, 17.104], [3.847, 3.959, 15.199], [9.534, 7.611, 18.579], [2.448, 2.484, 15.352], [4.276, 0.545, 18.559], [3.282, 5.78, 14.718], [9.607, 4.121, 18.559], [9.326, 0.606, 20.69], [0.169, 2.381, 18.838], [9.331, 7.6, 20.694], [4.084, 7.591, 20.705], [9.284, 9.355, 22.648], [5.33, 4.101, 22.289], [7.916, 5.855, 21.183], [0.865, 6.872, 13.658], [6.801, 7.603, 20.897], [6.479, 2.352, 22.709], [6.476, 9.352, 22.706], [8.188, 9.27, 19.024], [4.312, 4.121, 18.596], [0.5, 4.154, 17.048], [1.552, 0.591, 20.886], [9.285, 5.849, 22.656], [8.156, 2.386, 18.925], [7.914, 2.356, 21.178], [2.669, 9.342, 21.184], [0.208, 9.318, 18.74], [6.911, 9.225, 17.281], [0.214, 5.876, 18.926], [9.328, 4.103, 20.694], [1.557, 7.59, 20.893], [6.801, 4.108, 20.899], [1.553, 4.091, 20.888], [0.455, 0.682, 17.018], [9.287, 2.351, 22.65], [5.332, 7.599, 22.292], [2.669, 2.343, 21.179], [5.69, 7.516, 17.055], [1.5, 9.179, 15.346], [2.906, 0.529, 17.14], [7.029, 2.352, 17.106], [8.226, 7.605, 16.968], [5.492, 4.276, 16.555], [2.956, 6.804, 12.986], [6.086, 1.477, 14.495], [2.103, 0.392, 14.233], [9.934, 8.459, 14.938], [5.475, 2.373, 18.547]]}, "run_times": ["melt and quench of 2 cells with the learned potential PET-MAD, 64 runs (155 atoms): 2,011 to 4,575 s each on 4 vCPUs (AMD EPYC, Intel Xeon).", "r²SCAN relaxation, 128 runs (155 atoms): 317 to 1,698 s each on 16 vCPUs (AMD EPYC, Intel Xeon).", "HSE06 single point, 4 runs (155 atoms): 602 to 861 s each on 16 vCPUs (AMD EPYC)."]}